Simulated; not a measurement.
{"material": "amorphous SiO₂/largely crystalline HfO₂ with an oxide layer of 75% Sn and 25% Tc", "family": "dipole layers between amorphous silica and largely crystalline hafnia", "design": {"dopant": "Tc", "codopant": "Sn", "share": 75}, "added_cations_1e14_per_cm2": {"Sn": 5.44, "Tc": 1.81}, "method": "Learned potentials made this structure. NEP89 quenched the two films, and PET-MAD relaxed them, and then, with every mass set to 25 u, melted the middle of the stack at 5000 K, held it at 3200 K for 4.5 ps, cooled it to 1400 K in 9 ps and then to 100 K, and relaxed it. r²SCAN at 500 eV (PAW, Γ point, dipole correction) then relaxed it for up to 12 steps, towards 0.12 eV/Å. Atoms tagged 0 stayed where the potentials put them, and those tagged 2 moved as one body. The undoped stacks' and crystalline oxides' values were calculated beforehand in the DFT code, with the same PAW files. A threshold shift is the vacuum step of a blank, which is the same stack with a layer of HfO₂, less this stack's. In trials with Tc alone, no chain of bonds joined the silica to the hafnia in 8 of 11 cells. The shift of such a cell is that of two separate faces with the oxide between them, and not of a bonded gate stack.", "check_against_measurements": "This method missed its check: for six elements, differences between mean shifts were 0.32 V off, where 0.25 was allowed and predicting no change gives 0.44. That supports a large change's direction, and not its size. The other quantities are unchecked. No measured shift was compared for Sn. No measured shift was compared for Tc.", "limits": "There is no silicon channel, gate metal or fixed charge, and the layer was put at the interface by hand. The potentials have no explicit long-range electrostatics. PET-MAD's energies favour large dipoles more than r²SCAN's do, so it probably exaggerates differences between layers. The slab's free faces can set its gap. The melt's height is fixed by an assumed volume for each oxide, which the added thickness mostly repeats.", "note": "This is one small glass. Its step scatters from glass to glass by 0.6 to 1.2 V, depending on the layer, so only the mean of many is a prediction. A state's shares are as the DFT code divides it among the atoms, and another division would give other shares.", "zero_of_the_shifts": "The blank only adds HfO₂ to HfO₂, which should shift nothing, yet its vacuum step lies 0.26 ± 0.05 V from that of the stack with no layer, for an unknown cause. So the zero of these shifts is unsure by about that much, and those from the blank were mostly more negative than the measured ones.", "threshold_shift_of_all_cells_V": {"mean": 0.016, "standard_error": 0.079, "cells": 110, "mean_from_the_stack_with_no_layer": 0.303}, "r2SCAN": {"vacuum_step_hafnia_less_silica_eV": -1.535, "slab_gap_eV": 1.743, "highest_filled_state_shares": {"O": 0.96, "Si": 0.0, "Hf": 0.04, "Sn": 0.0, "Tc": 0.0}, "lowest_empty_state_shares": {"O": 0.46, "Si": 0.0, "Hf": 0.04, "Sn": 0.0, "Tc": 0.49}, "threshold_shift_V": -0.389, "largest_force_left_eV_per_angstrom": 0.063, "dopants": {"Sn": {"effective_coordination_number": 4.63, "oxygen_bond_angstrom": 1.997, "share_of_its_oxygens_on_Si": 0.35, "share_of_its_oxygens_on_Hf": 0.55}, "Tc": {"effective_coordination_number": 4.09, "oxygen_bond_angstrom": 1.733, "share_of_its_oxygens_on_Si": 0.0, "share_of_its_oxygens_on_Hf": 0.78}}, "Si_O_Si_bridges": 42, "oxygens_on_one_Si": 12, "O_O_bonds": 0}, "structure_from_the_learned_potentials": {"cell_angstrom": [10.5, 10.5, 30.0], "elements": "O O O O O Si O Si O O O O Si O Si O Si O Si O O O O Si O Si Si Si O Si O O O Si O Si Si O Si Si O O Si O O Si O Si O O O O O O O Si Si O O O O Si O O O O O O Si O O Si O O O O Hf O Hf Hf Hf Hf O O O O O O O Hf O O O O O O Hf O Hf Hf O O O O O O Hf O O O O Hf O Hf O O O Hf O Hf O O O O Hf O O O O O Hf Hf Hf O O Hf Hf O O Hf O Hf Hf Hf Sn O O O Tc Sn O O O O O O Sn O Sn O Sn O O O O O Tc Sn O O O", "tags": "111010001010100110011111111010010001111111010010001100111010000001000010112111222221212221211121221211112122112121212222221122122212111112112112111111111111111111111111111", "positions_angstrom": [[4.365, 1.29, 10.752], [2.05, 7.82, 9.825], [6.23, 5.49, 11.266], [7.817, 4.798, 7.986], [1.614, 5.257, 10.472], [1.522, 1.25, 6.235], [5.402, 3.393, 7.729], [4.64, 0.647, 6.366], [5.64, 10.332, 12.496], [2.52, 8.545, 5.415], [4.265, 4.442, 9.812], [1.077, 5.396, 6.716], [4.574, 0.282, 9.463], [9.558, 6.74, 7.947], [8.636, 4.002, 6.829], [8.575, 2.224, 11.516], [2.217, 6.696, 10.943], [3.071, 0.876, 6.121], [10.462, 2.067, 8.588], [6.891, 6.212, 14.581], [9.539, 4.982, 9.901], [7.797, 6.887, 9.801], [2.023, 2.799, 12.867], [9.128, 3.131, 12.749], [0.021, 0.345, 11.623], [8.159, 5.617, 13.82], [6.51, 9.61, 11.334], [1.106, 8.886, 6.132], [8.424, 6.417, 12.42], [4.436, 5.568, 5.734], [0.708, 10.421, 5.672], [0.623, 2.918, 9.822], [4.964, 9.688, 5.732], [10.241, 6.297, 6.527], [1.336, 2.779, 5.629], [7.426, 3.764, 18.122], [4.64, 5.276, 11.169], [8.001, 10.191, 11.138], [4.38, 0.848, 12.351], [9.133, 0.815, 10.898], [3.833, 6.668, 11.055], [10.311, 4.112, 12.128], [2.011, 4.146, 6.262], [9.42, 1.034, 9.301], [1.316, 8.785, 7.759], [4.153, 4.334, 8.213], [4.61, 2.072, 13.339], [5.995, 3.208, 6.204], [0.04, 7.7, 5.749], [4.352, 5.691, 7.354], [7.131, 1.509, 14.622], [7.986, 4.048, 13.437], [7.597, 3.036, 6.099], [9.241, 5.176, 5.86], [3.094, 10.145, 9.358], [0.314, 4.309, 10.59], [7.27, 6.722, 11.314], [9.753, 3.099, 7.57], [6.559, 8.073, 11.778], [5.626, 4.54, 5.34], [3.855, 8.33, 7.654], [4.02, 8.399, 6.024], [4.667, 7.1, 5.288], [5.421, 1.825, 5.6], [1.115, 1.322, 7.78], [5.722, 9.739, 9.925], [2.792, 3.655, 7.615], [5.012, 0.698, 7.95], [2.661, 8.774, 8.676], [3.067, 4.83, 5.22], [4.168, 4.716, 12.589], [8.626, 5.834, 8.915], [0.083, 2.503, 19.927], [4.481, 10.272, 18.949], [2.305, 1.952, 24.779], [1.532, 4.969, 15.13], [5.91, 1.264, 19.0], [5.929, 0.479, 16.921], [7.554, 8.35, 24.352], [2.303, 5.764, 23.257], [0.554, 8.351, 24.355], [0.554, 3.1, 24.354], [7.554, 6.877, 22.964], [7.729, 9.458, 15.366], [0.553, 9.602, 22.77], [0.566, 7.546, 19.433], [0.555, 1.628, 22.964], [5.805, 7.205, 24.778], [0.555, 4.351, 22.772], [2.266, 6.447, 18.914], [9.302, 9.644, 24.725], [10.282, 6.863, 17.046], [2.239, 5.678, 20.928], [0.791, 4.955, 18.575], [9.303, 1.952, 24.778], [2.348, 3.225, 20.814], [4.055, 8.35, 24.355], [7.553, 1.627, 22.964], [4.344, 9.323, 20.754], [5.803, 5.763, 23.256], [0.893, 0.61, 18.335], [2.633, 0.172, 21.035], [3.481, 7.974, 19.538], [6.893, 4.936, 19.047], [2.304, 7.203, 24.78], [8.773, 7.96, 20.361], [5.803, 0.514, 23.254], [9.304, 7.203, 24.78], [9.224, 0.359, 20.909], [3.126, 10.055, 16.361], [4.052, 4.35, 22.773], [0.508, 4.375, 20.604], [7.553, 9.601, 22.768], [2.003, 1.562, 19.814], [4.052, 9.6, 22.771], [0.626, 2.808, 16.682], [2.301, 9.645, 24.728], [2.303, 0.515, 23.255], [0.554, 6.878, 22.965], [9.304, 0.515, 23.253], [5.804, 1.954, 24.779], [5.803, 4.395, 24.73], [5.851, 0.262, 21.068], [6.103, 8.132, 20.574], [7.554, 3.099, 24.355], [4.054, 1.628, 22.965], [3.735, 4.936, 18.689], [4.053, 6.876, 22.968], [7.552, 4.35, 22.771], [2.301, 4.394, 24.731], [3.439, 3.528, 13.94], [9.304, 5.764, 23.255], [7.635, 9.524, 20.733], [9.831, 2.185, 13.84], [9.551, 5.747, 14.698], [0.001, 4.591, 16.62], [4.01, 8.731, 17.622], [9.303, 4.393, 24.728], [2.969, 0.024, 12.846], [9.376, 1.057, 19.006], [5.804, 9.645, 24.728], [4.157, 4.29, 20.672], [7.418, 6.31, 20.366], [4.054, 3.099, 24.356], [4.132, 3.656, 17.201], [6.022, 3.037, 17.512], [5.664, 5.592, 21.186], [9.263, 5.4, 20.993], [9.633, 7.731, 18.402], [0.923, 1.238, 13.107], [8.064, 6.95, 18.356], [1.307, 0.424, 14.874], [1.445, 7.051, 12.312], [7.496, 10.5, 19.002], [2.714, 7.282, 17.192], [3.288, 2.537, 15.763], [0.846, 6.47, 14.071], [7.865, 2.482, 19.05], [5.149, 6.697, 15.27], [3.148, 2.094, 18.21], [1.898, 1.282, 16.64], [9.527, 9.367, 17.994], [8.585, 4.194, 17.093], [8.758, 1.121, 16.867], [0.978, 8.278, 14.74], [5.054, 2.685, 20.109], [7.404, 0.509, 15.933], [2.625, 9.308, 14.507], [3.934, 7.827, 14.237], [4.431, 4.862, 15.575], [5.506, 7.79, 16.844]]}, "structure_after_r2SCAN": {"cell_angstrom": [10.5, 10.5, 30.0], "elements": "O O O O O Si O Si O O O O Si O Si O Si O Si O O O O Si O Si Si Si O Si O O O Si O Si Si O Si Si O O Si O O Si O Si O O O O O O O Si Si O O O O Si O O O O O O Si O O Si O O O O Hf O Hf Hf Hf Hf O O O O O O O Hf O O O O O O Hf O Hf Hf O O O O O O Hf O O O O Hf O Hf O O O Hf O Hf O O O O Hf O O O O O Hf Hf Hf O O Hf Hf O O Hf O Hf Hf Hf Sn O O O Tc Sn O O O O O O Sn O Sn O Sn O O O O O Tc Sn O O O", "tags": "111010001010100110011111111010010001111111010010001100111010000001000010112111222221212221211121221211112122112121212222221122122212111112112112111111111111111111111111111", "positions_angstrom": [[4.503, 1.27, 10.709], [2.031, 7.834, 9.822], [6.248, 5.442, 11.308], [7.817, 4.798, 7.986], [1.641, 5.277, 10.458], [1.522, 1.25, 6.235], [5.402, 3.393, 7.729], [4.64, 0.647, 6.366], [5.857, 10.352, 12.452], [2.52, 8.545, 5.415], [4.282, 4.417, 9.814], [1.077, 5.396, 6.716], [4.641, 0.23, 9.452], [9.558, 6.74, 7.947], [8.636, 4.002, 6.829], [8.732, 2.087, 11.599], [2.273, 6.704, 10.906], [3.071, 0.876, 6.121], [10.462, 2.067, 8.588], [7.128, 6.091, 14.543], [9.557, 4.987, 9.902], [7.762, 6.855, 9.79], [2.215, 2.639, 12.784], [9.331, 3.024, 12.781], [0.158, 0.226, 11.621], [8.381, 5.52, 13.753], [6.633, 9.546, 11.288], [1.106, 8.886, 6.132], [8.521, 6.305, 12.33], [4.436, 5.568, 5.734], [0.708, 10.421, 5.672], [0.655, 2.928, 9.79], [4.964, 9.688, 5.732], [10.241, 6.297, 6.527], [1.336, 2.779, 5.629], [7.93, 3.422, 17.958], [4.657, 5.278, 11.148], [8.143, 10.062, 11.07], [4.589, 0.847, 12.297], [9.264, 0.707, 10.909], [3.894, 6.685, 10.944], [10.438, 4.055, 12.108], [2.011, 4.146, 6.262], [9.479, 1.005, 9.32], [1.316, 8.785, 7.759], [4.153, 4.334, 8.213], [4.831, 2.105, 13.234], [5.995, 3.208, 6.204], [0.04, 7.7, 5.749], [4.352, 5.691, 7.354], [7.625, 1.156, 14.467], [8.192, 3.933, 13.468], [7.597, 3.036, 6.099], [9.241, 5.176, 5.86], [3.146, 10.112, 9.394], [0.351, 4.312, 10.559], [7.304, 6.66, 11.322], [9.753, 3.099, 7.57], [6.638, 8.028, 11.805], [5.626, 4.54, 5.34], [3.855, 8.33, 7.654], [4.02, 8.399, 6.024], [4.667, 7.1, 5.288], [5.421, 1.825, 5.6], [1.115, 1.322, 7.78], [5.792, 9.675, 9.904], [2.792, 3.655, 7.615], [5.012, 0.698, 7.95], [2.661, 8.774, 8.676], [3.067, 4.83, 5.22], [4.114, 4.793, 12.575], [8.626, 5.834, 8.915], [0.669, 2.125, 19.82], [5.005, 9.954, 18.845], [2.934, 1.539, 24.652], [1.814, 4.733, 14.955], [6.476, 0.897, 18.87], [6.485, 0.136, 16.796], [8.183, 7.937, 24.225], [2.932, 5.35, 23.13], [1.183, 7.938, 24.228], [1.183, 2.686, 24.227], [8.183, 6.464, 22.837], [8.214, 9.094, 15.156], [1.182, 9.188, 22.643], [1.161, 7.225, 19.332], [1.184, 1.215, 22.837], [6.434, 6.792, 24.651], [1.184, 3.938, 22.644], [2.846, 6.099, 18.811], [9.931, 9.231, 24.598], [10.81, 6.491, 16.96], [2.855, 5.291, 20.807], [1.349, 4.614, 18.475], [9.932, 1.539, 24.651], [2.955, 2.829, 20.688], [4.684, 7.937, 24.228], [8.182, 1.214, 22.837], [4.95, 8.945, 20.628], [6.432, 5.35, 23.129], [1.449, 0.244, 18.22], [3.242, -0.202, 20.93], [4.024, 7.645, 19.41], [7.454, 4.574, 18.933], [2.932, 6.79, 24.653], [9.398, 7.579, 20.264], [6.432, 0.101, 23.126], [9.933, 6.79, 24.652], [9.827, -0.031, 20.756], [3.552, 9.82, 16.202], [4.681, 3.936, 22.646], [1.112, 3.977, 20.495], [8.182, 9.188, 22.641], [2.596, 1.174, 19.704], [4.681, 9.187, 22.644], [1.054, 2.489, 16.663], [2.93, 9.232, 24.601], [2.932, 0.102, 23.128], [1.183, 6.465, 22.838], [9.933, 0.102, 23.126], [6.433, 1.541, 24.652], [6.432, 3.982, 24.603], [6.462, -0.12, 20.933], [6.701, 7.753, 20.456], [8.183, 2.686, 24.228], [4.683, 1.214, 22.838], [4.304, 4.593, 18.577], [4.682, 6.463, 22.841], [8.18, 3.937, 22.644], [2.93, 3.981, 24.604], [3.56, 3.467, 13.883], [9.933, 5.351, 23.128], [8.232, 9.148, 20.6], [10.125, 2.131, 13.859], [9.792, 5.694, 14.575], [0.47, 4.282, 16.571], [4.418, 8.494, 17.492], [9.932, 3.98, 24.6], [3.229, -0.064, 12.781], [9.942, 0.698, 18.875], [6.433, 9.232, 24.6], [4.754, 3.92, 20.548], [8.015, 5.924, 20.259], [4.683, 2.686, 24.228], [4.637, 3.323, 17.068], [6.527, 2.724, 17.338], [6.27, 5.202, 21.068], [9.872, 5.01, 20.861], [10.199, 7.376, 18.337], [1.129, 1.09, 13.079], [8.595, 6.643, 18.283], [1.592, 0.207, 14.799], [1.593, 7.076, 12.323], [8.066, 10.142, 18.88], [3.247, 6.932, 17.062], [3.628, 2.337, 15.645], [1.082, 6.339, 14.05], [8.42, 2.124, 18.832], [5.371, 6.5, 15.198], [3.695, 1.756, 18.077], [2.35, 1.006, 16.538], [10.104, 9.011, 17.917], [9.056, 3.905, 16.922], [9.291, 0.71, 16.682], [1.386, 8.057, 14.869], [5.654, 2.324, 19.976], [7.922, 0.136, 15.757], [2.945, 9.127, 14.36], [4.252, 7.661, 14.097], [4.733, 4.648, 15.518], [5.925, 7.631, 16.694]]}, "run_times": ["melt and quench of 2 cells with the learned potential PET-MAD, 64 runs (171 atoms): 4,347 to 7,940 s each on 4 vCPUs (AMD EPYC).", "r²SCAN relaxation, 126 runs (171 atoms): 133 to 1,594 s each on 16 vCPUs (AMD EPYC, Intel Xeon).", "HSE06 single point, 4 runs (171 atoms): 742 to 1,314 s each on 16 vCPUs (AMD EPYC)."]}